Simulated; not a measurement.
{"formula": "Ba2Cu2ThS5", "space_group": "C2/m", "property": "electronic permittivity and Born charges", "method": {"name": "HSE06 perturbation theory, with the ions held, on the structure from r²SCAN", "program": "dft", "known_error": "In our tests of HSE06 on 19 crystals without moments, the electronic permittivity was typically 2% from the measured one, and at worst 35% too low."}, "notes": ["The indices and the reflectance, at normal incidence, hold well below the gap and above the vibrations, and the polarisability is by Clausius and Mossotti's relation. A single permittivity is a mean over directions, and the single index and the reflectance follow from the mean electronic permittivity. The principal indices are listed lowest first, and the birefringence is their spread.", "Tensors have x along a and y in the plane of a and b, and a Born tensor is that of the atom at its site's listed position, with a row for each direction of the field. An element's sites are numbered in the structure's order.", "The structure's stability wasn't tested in HSE06.", "The values leave out spin–orbit coupling.", "The remaining notes are on the crystal's structure and ground state.", "r²SCAN puts Cu's and Ag's filled d levels too high, so such a compound's gap is typically 0.6 to 1.1 eV too narrow, and can close."], "caution": "Some of these results are doubtful; see the notes after them.", "values": {"electronic_permittivity": 5.78, "refractive_index": 2.4, "principal_refractive_indices": [2.297, 2.454, 2.458], "birefringence": 0.161, "reflectance_below_the_gap": 0.17, "electronic_polarisability_Å3_per_formula_unit": 35.2, "electronic_permittivity_tensor": [[5.33, 0, -0.2], [0, 6.04, 0], [-0.2, 0, 5.96]], "born_charges_e": [{"site": "Ba", "mean": 2.87, "tensor": [[3.24, 0, 0.29], [0, 2.65, 0], [0.39, 0, 2.73]]}, {"site": "Cu", "mean": 0.6, "tensor": [[0.56, 0, -0.12], [0, 0.7, 0], [-0.28, 0, 0.54]]}, {"site": "Th", "mean": 4.66, "tensor": [[2.83, 0, -0.29], [0, 5.8, 0], [-0.37, 0, 5.35]]}, {"site": "S1", "mean": -2.31, "tensor": [[-2.26, 0, -0.14], [0, -2.13, 0], [0.09, 0, -2.53]]}, {"site": "S2", "mean": -2.27, "tensor": [[-1.86, 0, -0.21], [0, -2.13, 0], [-0.41, 0, -2.83]]}, {"site": "S3", "mean": -2.38, "tensor": [[-2.23, 0, 0.25], [0, -3.06, 0], [0.45, 0, -1.85]]}]}, "structure": {"cell": {"a": 13.657, "b": 4.128, "c": 9.44, "beta": 115.47}, "sites": [["Ba", "4i", 0.1759, 0, 0.6901], ["Cu", "4i", 0.4471, 0, 0.7014], ["Th", "2a", 0, 0, 0], ["S", "2d", 0, 0.5, 0.5], ["S", "4i", 0.1453, 0, 0.3127], ["S", "4i", 0.3867, 0, 0.0694]], "relaxed_in": "r²SCAN", "starting_structure": "a measured one from the Crystallography Open Database"}, "ground_state": {"method": "r²SCAN", "program": "dft", "energy_above_hull_meV_per_atom": 0, "magnetic_order": "none"}, "notes_on_the_results": {"notes": ["Where the gap without exact exchange is narrow or closed, as it is here, HSE06's electronic permittivity can be far off."]}, "run_times": {"this_property": ["HSE06 single point (10 atoms, 36 k-points): 15 s on 16 vCPUs (AMD EPYC).", "HSE06 DFPT permittivity and Born charges with their ground state (10 atoms, 36 k-points, further k-points of its own for the field's response): 2.5 min on 32 vCPUs (AMD EPYC).", "Together these used 82 vCPU-minutes."]}}